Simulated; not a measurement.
{"material": "amorphous SiO₂/largely crystalline HfO₂ with an oxide layer of 75% Y and 25% Gd", "family": "dipole layers between amorphous silica and largely crystalline hafnia", "design": {"dopant": "Y", "codopant": "Gd", "share": 25}, "added_cations_1e14_per_cm2": {"Gd": 1.81, "Y": 5.44}, "method": "Learned potentials made this structure. NEP89 quenched the two films, and PET-MAD relaxed them, and then, with every mass set to 25 u, melted the middle of the stack at 5000 K, held it at 3200 K for 4.5 ps, cooled it to 1400 K in 9 ps and then to 100 K, and relaxed it. r²SCAN in VASP at 420 eV (PAW, Γ point, dipole correction) then relaxed it for up to 12 steps, towards 0.12 eV/Å. Atoms tagged 0 stayed where the potentials put them, and those tagged 2 moved as one body. A threshold shift is the vacuum step of a blank, which is the same stack with a layer of HfO₂, less this stack's. The learned potential is poor for open 4f shells, so it melted Y in place of Gd, and only the DFT relaxation tells the two apart. There Gd is trivalent, with its 4f electrons held in the core, so their levels are left out of the gap. Our DFT code has no PAW file of Eu, Gd or Yb with 4f in the core, so VASP calculated these cells. The undoped ones are our DFT code's.", "check_against_measurements": "This method missed its check: for six elements, differences between mean shifts were 0.32 V off, where 0.25 was allowed and predicting no change gives 0.44. That supports a large change's direction, and not its size. The other quantities are unchecked. Measured with Gd alone, in other stacks: about −0.35 V from a cap of unknown dose, though +0.11 V without the gate's silicon overlayer (Caraveo-Frescas et al., Applied Physics Letters, 2012). Measured with Y alone, in other stacks: −0.14 V for 0.1 nm of its oxide, and −0.22 V for 0.7 nm (Zheng et al., IEEE Transactions on Electron Devices, 2022).", "limits": "There is no silicon channel, gate metal or fixed charge, and the layer was put at the interface by hand. The potentials have no explicit long-range electrostatics. PET-MAD's energies favour large dipoles more than r²SCAN's do, so it probably exaggerates differences between layers. The slab's free faces can set its gap. The melt's height is fixed by an assumed volume for each oxide, which the added thickness mostly repeats.", "note": "This is one small glass. Its step scatters from glass to glass by 0.6 to 1.2 V, depending on the layer, so only the mean of many is a prediction. A state's shares are of its weight inside VASP's PAW spheres, and another division would give other shares.", "zero_of_the_shifts": "The blank only adds HfO₂ to HfO₂, which should shift nothing, yet its vacuum step lies 0.26 ± 0.05 V from that of the stack with no layer, for an unknown cause. So the zero of these shifts is unsure by about that much, and those from the blank were mostly more negative than the measured ones.", "threshold_shift_of_all_cells_V": {"mean": -0.417, "standard_error": 0.066, "cells": 128, "mean_from_the_stack_with_no_layer": -0.152}, "r2SCAN": {"vacuum_step_hafnia_less_silica_eV": 0.345, "slab_gap_eV": 3.368, "highest_filled_state_shares": {"O": 0.93, "Si": 0.0, "Hf": 0.04, "Gd": 0.02, "Y": 0.01}, "lowest_empty_state_shares": {"O": 0.55, "Si": 0.4, "Hf": 0.0, "Gd": 0.0, "Y": 0.04}, "threshold_shift_V": -1.32, "largest_force_left_eV_per_angstrom": 0.07, "dopants": {"Gd": {"effective_coordination_number": 5.11, "oxygen_bond_angstrom": 2.299, "share_of_its_oxygens_on_Si": 0.11, "share_of_its_oxygens_on_Hf": 0.89}, "Y": {"effective_coordination_number": 4.89, "oxygen_bond_angstrom": 2.256, "share_of_its_oxygens_on_Si": 0.43, "share_of_its_oxygens_on_Hf": 0.57}}, "Si_O_Si_bridges": 44, "oxygens_on_one_Si": 8, "O_O_bonds": 0}, "structure_from_the_learned_potentials": {"cell_angstrom": [10.5, 10.5, 29.0], "elements": "O O O O O O Si O Si Si Si O O O O O Si Si Si O O O O O O Si Si Si O O O Si O O O O Si O O O O Si O O O O Si Si O O Si Si O O Si O O O O O Si Si Si Si O O O Si O O O Si O O Hf O O Hf O Hf O O O Hf O Hf O O O O Hf O Hf Hf Hf Hf O O O O O O Hf O O O Hf O Hf O O O O Hf O O Hf Hf O O O Hf O O Hf O Hf O O O Hf Hf O O O Hf Hf O O O O Hf O O O O O O Gd Y Y O O O O O Gd O Y O O Y Y Y", "tags": "10111001101101000101001001100010000101111001000010001111001111100101010121112212222122111221211121121122211112112222121221122112211122122111222111111111111111111111", "positions_angstrom": [[7.73, 2.514, 9.836], [5.072, 6.774, 6.339], [5.652, 5.695, 9.602], [7.711, 3.869, 12.229], [10.047, 0.044, 11.994], [7.881, 7.636, 6.002], [1.552, 8.604, 6.345], [5.74, 8.138, 10.717], [4.106, 5.239, 9.659], [4.148, 9.952, 6.177], [8.518, 10.435, 11.479], [3.435, 6.198, 10.77], [2.979, 3.093, 6.247], [1.476, 5.155, 19.45], [3.766, 5.393, 8.069], [9.77, 1.144, 8.434], [4.413, 2.364, 6.478], [6.258, 8.4, 12.252], [8.202, 1.289, 8.838], [3.809, 3.713, 10.133], [1.189, 4.68, 7.828], [5.832, 3.13, 6.17], [2.833, 9.735, 14.126], [2.469, 7.542, 7.209], [9.342, 5.638, 5.281], [2.616, 6.627, 12.113], [4.017, 8.598, 14.094], [9.357, 4.074, 5.728], [6.7, 7.83, 8.194], [0.802, 9.751, 7.208], [1.232, 6.864, 9.359], [0.252, 5.694, 8.689], [4.373, 0.968, 5.63], [9.897, 6.681, 7.689], [2.63, 5.498, 5.746], [7.792, 6.609, 10.307], [3.447, 0.871, 8.631], [7.871, 1.301, 12.18], [0.905, 9.696, 9.73], [5.589, 2.426, 11.488], [9.273, 5.913, 12.482], [7.42, 2.819, 6.45], [1.883, 1.278, 8.448], [3.623, 6.645, 17.925], [0.444, 3.66, 5.64], [4.423, 2.023, 8.066], [1.805, 4.212, 6.372], [0.62, 0.262, 8.448], [7.698, 9.195, 12.114], [3.784, 10.035, 7.77], [9.432, 7.019, 6.149], [6.34, 7.835, 6.616], [5.174, 9.286, 13.126], [9.911, 5.182, 9.965], [6.434, 7.108, 9.653], [1.787, 5.419, 12.719], [8.34, 2.939, 5.042], [7.462, 1.465, 7.383], [2.932, 2.274, 12.265], [3.706, 0.948, 10.254], [4.019, 2.401, 11.07], [9.211, 6.33, 10.924], [8.825, 4.523, 13.271], [3.541, 6.37, 6.794], [8.438, 3.956, 7.126], [8.087, 0.002, 9.872], [2.795, 9.296, 5.472], [7.202, 2.584, 11.404], [5.598, 9.187, 6.052], [9.897, 7.806, 10.844], [0.24, 7.899, 5.605], [0.868, 8.135, 10.281], [7.785, 3.065, 21.94], [3.512, 7.258, 13.305], [2.861, 6.638, 19.774], [7.871, 2.156, 15.477], [7.784, 10.066, 21.941], [3.946, 1.312, 22.437], [6.465, 7.75, 19.23], [1.281, 6.561, 23.532], [7.828, 1.314, 23.897], [10.313, 6.563, 22.138], [10.312, 3.062, 22.14], [7.347, 2.86, 19.966], [2.575, 4.811, 23.908], [1.281, 3.061, 23.533], [2.876, 4.777, 15.554], [3.751, 4.842, 20.395], [8.924, 1.44, 20.308], [7.828, 4.813, 23.895], [6.535, 3.06, 23.527], [10.03, 3.472, 13.516], [9.198, 4.812, 22.425], [10.226, 4.885, 18.358], [4.218, 3.488, 16.431], [7.275, 9.644, 19.635], [0.135, 1.311, 23.953], [5.456, 1.77, 16.768], [0.411, 6.534, 17.42], [5.388, 1.31, 23.958], [6.462, 4.643, 19.87], [3.78, 8.438, 20.341], [1.281, 10.06, 23.533], [0.134, 4.812, 23.954], [2.534, 6.564, 21.951], [4.292, 8.068, 15.591], [4.7, 1.047, 18.445], [9.173, 4.826, 20.261], [2.465, 3.357, 19.834], [10.311, 10.061, 22.142], [8.493, 10.203, 18.102], [0.541, 10.476, 19.201], [5.059, 10.061, 22.145], [6.535, 6.56, 23.526], [2.576, 1.314, 23.91], [5.388, 8.31, 23.958], [1.897, 0.308, 15.94], [9.198, 1.312, 22.425], [1.431, 8.086, 19.493], [2.533, 3.066, 21.95], [7.786, 6.565, 21.94], [7.637, 6.213, 19.828], [2.994, 0.056, 17.885], [2.576, 8.313, 23.907], [3.947, 8.311, 22.436], [8.836, 8.271, 20.123], [7.926, 3.931, 16.385], [5.388, 4.811, 23.958], [7.827, 8.312, 23.895], [1.098, 1.148, 14.068], [2.353, 9.901, 19.801], [9.895, 1.449, 18.433], [0.134, 8.31, 23.955], [5.059, 3.061, 22.145], [0.128, 0.998, 16.552], [6.535, 10.06, 23.527], [9.199, 8.311, 22.425], [8.212, 2.787, 18.174], [0.675, 2.883, 18.951], [3.395, 1.296, 20.229], [5.06, 6.56, 22.144], [3.946, 4.811, 22.437], [2.533, 10.067, 21.951], [6.211, 1.22, 19.873], [8.236, 5.125, 14.656], [1.264, 8.913, 16.377], [8.571, 9.877, 14.741], [7.161, 8.166, 16.133], [10.29, 8.555, 18.16], [5.72, 7.017, 17.173], [1.828, 0.174, 12.36], [1.873, 8.107, 11.579], [3.714, 3.062, 18.283], [6.639, 7.161, 13.165], [8.269, 5.745, 17.944], [5.914, 4.7, 16.503], [2.282, 6.887, 16.26], [9.927, 3.974, 16.638], [8.256, 7.694, 14.431], [2.995, 2.112, 15.547], [5.844, 9.919, 18.11], [7.118, 0.0, 16.315], [9.43, 1.272, 14.24], [1.811, 3.497, 14.0]]}, "structure_after_r2SCAN": {"cell_angstrom": [10.5, 10.5, 29.0], "elements": "O O O O O O Si O Si Si Si O O O O O Si Si Si O O O O O O Si Si Si O O O Si O O O O Si O O O O Si O O O O Si Si O O Si Si O O Si O O O O O Si Si Si Si O O O Si O O O Si O O Hf O O Hf O Hf O O O Hf O Hf O O O O Hf O Hf Hf Hf Hf O O O O O O Hf O O O Hf O Hf O O O O Hf O O Hf Hf O O O Hf O O Hf O Hf O O O Hf Hf O O O Hf Hf O O O O Hf O O O O O O Gd Y Y O O O O O Gd O Y O O Y Y Y", "tags": "10111001101101000101001001100010000101111001000010001111001111100101010121112212222122111221211121121122211112112222121221122112211122122111222111111111111111111111", "positions_angstrom": [[7.714, 2.523, 9.79], [5.072, 6.774, 6.339], [5.674, 5.655, 9.571], [7.656, 3.904, 12.097], [10.021, 0.033, 11.822], [7.881, 7.636, 6.002], [1.552, 8.604, 6.345], [5.683, 8.113, 10.643], [4.121, 5.222, 9.653], [4.148, 9.952, 6.177], [8.481, 10.413, 11.4], [3.458, 6.173, 10.767], [2.979, 3.093, 6.247], [1.41, 5.068, 19.025], [3.766, 5.393, 8.069], [9.77, 1.144, 8.434], [4.413, 2.364, 6.478], [6.245, 8.383, 12.161], [8.202, 1.289, 8.838], [3.802, 3.693, 10.072], [1.189, 4.68, 7.828], [5.832, 3.13, 6.17], [2.844, 9.798, 13.923], [2.469, 7.542, 7.209], [9.342, 5.638, 5.281], [2.606, 6.637, 12.079], [4.021, 8.668, 13.959], [9.357, 4.074, 5.728], [6.7, 7.83, 8.194], [0.802, 9.751, 7.208], [1.252, 6.854, 9.328], [0.252, 5.694, 8.689], [4.373, 0.968, 5.63], [9.897, 6.681, 7.689], [2.63, 5.498, 5.746], [7.807, 6.633, 10.242], [3.447, 0.871, 8.631], [7.828, 1.276, 12.095], [0.947, 9.69, 9.698], [5.564, 2.416, 11.448], [9.264, 5.928, 12.414], [7.42, 2.819, 6.45], [1.883, 1.278, 8.448], [3.573, 6.551, 17.583], [0.444, 3.66, 5.64], [4.423, 2.023, 8.066], [1.805, 4.212, 6.372], [0.62, 0.262, 8.448], [7.684, 9.143, 11.976], [3.784, 10.035, 7.77], [9.432, 7.019, 6.149], [6.34, 7.835, 6.616], [5.177, 9.318, 12.98], [9.902, 5.172, 9.94], [6.422, 7.084, 9.628], [1.695, 5.483, 12.66], [8.34, 2.939, 5.042], [7.462, 1.465, 7.383], [2.889, 2.302, 12.186], [3.702, 0.929, 10.242], [4.003, 2.402, 11.037], [9.211, 6.348, 10.872], [8.792, 4.504, 13.132], [3.541, 6.37, 6.794], [8.438, 3.956, 7.126], [8.027, -0.021, 9.796], [2.795, 9.296, 5.472], [7.171, 2.574, 11.35], [5.598, 9.187, 6.052], [9.92, 7.808, 10.784], [0.24, 7.899, 5.605], [0.894, 8.132, 10.245], [7.68, 2.979, 21.549], [3.489, 7.268, 13.281], [2.77, 6.545, 19.404], [7.74, 2.128, 15.199], [7.68, 9.98, 21.549], [3.842, 1.226, 22.046], [6.408, 7.674, 18.909], [1.176, 6.475, 23.141], [7.724, 1.228, 23.506], [10.208, 6.477, 21.747], [10.208, 2.976, 21.749], [7.262, 2.822, 19.602], [2.471, 4.725, 23.517], [1.177, 2.975, 23.142], [2.893, 4.705, 15.277], [3.645, 4.755, 20.016], [8.821, 1.351, 19.947], [7.724, 4.727, 23.504], [6.431, 2.974, 23.136], [9.972, 3.431, 13.3], [9.094, 4.726, 22.033], [10.171, 4.787, 17.971], [4.196, 3.397, 16.15], [7.204, 9.59, 19.308], [0.03, 1.225, 23.562], [5.371, 1.669, 16.45], [0.335, 6.431, 16.967], [5.284, 1.224, 23.567], [6.399, 4.6, 19.454], [3.667, 8.343, 19.964], [1.177, 9.974, 23.142], [0.03, 4.726, 23.563], [2.43, 6.479, 21.56], [4.346, 8.212, 15.454], [4.605, 0.964, 18.138], [9.092, 4.732, 19.89], [2.373, 3.274, 19.474], [10.206, 9.975, 21.75], [8.385, 10.181, 17.777], [0.454, 10.382, 18.842], [4.955, 9.975, 21.754], [6.431, 6.474, 23.135], [2.471, 1.228, 23.518], [5.284, 8.224, 23.567], [1.84, 0.256, 15.692], [9.094, 1.226, 22.034], [1.355, 7.986, 19.04], [2.429, 2.98, 21.558], [7.681, 6.479, 21.548], [7.596, 6.147, 19.469], [2.91, -0.042, 17.536], [2.472, 8.228, 23.515], [3.843, 8.225, 22.044], [8.75, 8.204, 19.762], [7.834, 3.876, 16.124], [5.284, 4.725, 23.566], [7.723, 8.227, 23.503], [1.051, 1.143, 13.856], [2.247, 9.793, 19.441], [9.809, 1.364, 18.13], [0.03, 8.224, 23.564], [4.955, 2.975, 21.754], [0.04, 0.915, 16.254], [6.431, 9.974, 23.136], [9.094, 8.225, 22.033], [8.181, 2.747, 17.849], [0.596, 2.797, 18.602], [3.299, 1.19, 19.86], [4.955, 6.474, 21.752], [3.842, 4.725, 22.045], [2.429, 9.981, 21.559], [6.124, 1.199, 19.511], [8.183, 5.114, 14.49], [1.153, 8.859, 15.947], [8.516, 9.829, 14.502], [7.211, 8.098, 15.966], [10.16, 8.47, 17.737], [5.669, 6.962, 16.909], [1.8, 0.198, 12.19], [1.911, 8.117, 11.518], [3.652, 2.964, 17.969], [6.606, 7.136, 13.062], [8.248, 5.673, 17.591], [5.866, 4.617, 16.236], [2.24, 6.823, 15.895], [9.892, 3.855, 16.271], [8.296, 7.642, 14.282], [2.916, 2.055, 15.32], [5.749, 9.84, 17.827], [6.978, -0.076, 16.015], [9.401, 1.244, 14.15], [1.719, 3.454, 13.883]]}, "run_times": ["melt and quench of 2 cells with the learned potential PET-MAD, 64 runs (164 atoms): 2,762 to 4,802 s each on 4 vCPUs (AMD EPYC, Intel Xeon).", "r²SCAN relaxation in VASP, 128 runs (164 atoms): 996 to 7,577 s each on 16 vCPUs (AMD EPYC, Intel Xeon).", "HSE06 single point in VASP, 4 runs (164 atoms): 1,537 to 2,194 s each on 16 vCPUs (AMD EPYC, Intel Xeon)."]}